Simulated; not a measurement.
{"formula": "CuZnCr4Se8", "space_group": "F-43m", "property": "surface energy and work function", "of": {"face": "(1 1 0)", "terminations": ["CuZnCr2Se4, with 2 Se at 1.73 Å beneath it as cut", "2 Se, with 2 Cr at 0.12 Å beneath it as cut"]}, "method": {"name": "r²SCAN on a slab", "program": "dft", "known_error": "In our r²SCAN tests on four faces of Fe and Ni, work functions were 0.25 to 1.0 eV too low, and Fe's mean surface energy matched measurement; other magnets' are untested."}, "notes": ["The slab was started in the crystal's magnetic order, and no other was tried at the face.", "The surface stress is rough: in our test on one face of a metal, it went from 0.8 to 1.9 N/m with the mesh and the thickness.", "The moments are sizes, for each element's outermost atoms, however deep those lie. Each is within a sphere whose radius is about 0.4 of its atom's shortest bond, so a change in that bond at the face changes the value by that alone.", "The cut breaks 10.3 Cr–Se (2.52 to 2.54 Å), 1.3 Cu–Se (2.40 Å) and 1.3 Zn–Se (2.43 Å) bonds per nm², for the two new faces together.", "The slab's two sides differ, so its energy and stress are their means, and any pair of numbers is in the order of the terminations.", "The slab is bare and stoichiometric. A learned potential (PET-OMat) chose its cut and starting positions, from which r²SCAN relaxed it, with its middle held. A reconstruction may have been missed, and no other thickness was tried.", "The remaining notes are on the crystal's structure and ground state.", "Without a U, r²SCAN can turn an insulating sulfide or selenide with moments into a metal, as r²SCAN did GaV₄S₈ in our tests, though most such metals had no gap in HSE06 either.", "r²SCAN can give a metal moments that are too large, or that the real one lacks, and can choose the wrong order."], "values": {"mean_surface_energy_J_per_m2": 0.8, "work_function_eV": [5.42, 5.68], "mean_tensile_surface_stress_averaged_over_directions_N_per_m": 0.4, "outer_atoms_move_out_from_slab_middle_A": [{"Cu": -0.59, "Cr": -0.29, "Se": 0.14, "Zn": -0.62}, {"Se": {"least": 0.13, "greatest": 0.23}}], "moment_within_spheres_of_topmost_atoms_μB": [{"Cr": 3.01}, {"Cr": 2.67}], "their_moment_within_spheres_in_the_crystal_μB": [{"Cr": 2.9}, {"Cr": 2.9}]}, "structure": {"cell": {"a": 10.459}, "sites": [["Cu", "4a", 0, 0, 0], ["Zn", "4c", 0.25, 0.25, 0.25], ["Cr", "16e", 0.6265, 0.6265, 0.6265], ["Se", "16e", 0.3843, 0.3843, 0.3843], ["Se", "16e", 0.8677, 0.8677, 0.8677]], "relaxed_in": "r²SCAN", "starting_structure": "a calculated one from the Materials Project", "slab": {"atoms": 42, "thickness_A": 11.1, "surface_cell": {"a": 7.4, "b": 10.46, "gamma": 90.0}}}, "ground_state": {"method": "r²SCAN", "program": "dft", "energy_above_hull_meV_per_atom": 5, "magnetic_order": "ferromagnetic"}, "notes_on_the_results": {"notes": ["Another cut of this face gives 0.85 J/m².", "The remaining notes are on the crystal's structure and ground state.", "The ground state's Fermi level lies about 0.3 eV below a gap of about 0.6 eV, with 1 hole between them for every 14 atoms."]}, "run_times": {"this_property": ["The learned potential PET-OMat, first guess at the structure, which DFT may not use (14 atoms): 12 s on 4 vCPUs (AMD EPYC).", "The learned potential PET-OMat, screening and relaxations of candidate slabs, 3 runs (at most 96 atoms): from 85 s (1 face) to 3.8 min (7 faces) on 16 vCPUs (AMD EPYC), summing to 6.8 min.", "r²SCAN relaxation in a fixed cell, 5 runs (spin-polarised, cell with vacuum): from 49 s (28 atoms, 25 k-points, 5 steps) to 4.3 min (56 atoms, 15 k-points, 6 steps) on 16 vCPUs, summing to 14 min.", "r²SCAN single point, 9 runs (spin-polarised): from 78 s (14 atoms, 864 k-points) to 4.4 min (28 atoms, 440 k-points) on 16 vCPUs, summing to 23 min.", "Together these used 12 vCPU-hours.", "These runs were for 5 cuts of its faces together."]}}